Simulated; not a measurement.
{"formula": "Sc(TeO3)F", "space_group": "Pnna", "property": "point defect", "of": {"defect": "Sb on Te's site"}, "method": {"name": "HSE06 supercell at one k-point, with the atoms held where r²SCAN left them after a search in PBEsol, and corrected for its size", "program": "VASP 6.6.1, with our DFT code for the band gap and the permittivities, and pydefect 0.10.1 for the correction", "known_error": "Twenty donors' levels were 0.13 eV from measured ones on average, but the eight deeper than 0.1 eV were 0.3 off and the worst 1.2; it binds localised holes less deeply than our study in r²SCAN, by up to 2 eV in the widest gaps."}, "notes": ["Charges from +1 to −1 were calculated, in a supercell of 192 atoms whose images lie 11.6 Å apart. There, at one mean-value k-point, away from Γ, VASP relaxed nine defect structures with PBEsol, and then, with r²SCAN, the best at each charge that the defect held. A relaxation stops, often at its first step in the second functional, once it is predicted to gain under 4 meV more in the first or 8 meV in the second, and that gain is counted. One that runs out of steps may have up to 50 meV left. The size correction (after Kumagai and Oba) uses a static permittivity taken as 11.1 to 14.3 by axis. In our DFT code's perturbation theory with r²SCAN a polar vibration is too near zero in frequency to fix the permittivity, and that vibration is taken as real and very soft.", "Only the nearest neighbours are listed, so longer bonds may be left out.", "The remaining notes are on the crystal's structure and ground state.", "The gap in r²SCAN is typically 20 to 30% too narrow, by our tests."], "caution": "Some of these results are doubtful; see the notes after them.", "values": {"host_band_gap_eV": 4.59, "stable_charges": [1, -1], "transition_levels": [{"charges": "+1/-1", "above_valence_band_eV": 1.59, "below_conduction_band_eV": 3.01}]}, "structure": {"cell": {"a": 5.796, "b": 22.125, "c": 5.538}, "sites": [["Sc", "4c", 0.25, 0, 0.1776], ["Sc", "4d", 0.072, 0.25, 0.25], ["Te", "8e", 0.2067, 0.6076, 0.8046], ["O", "8e", 0.0455, 0.1606, 0.3508], ["O", "8e", 0.0561, 0.5505, 0.5948], ["O", "8e", 0.1367, 0.5608, 0.0749], ["F", "8e", 0.1849, 0.7315, 0.5019]], "relaxed_in": "r²SCAN", "starting_structure": "a measured one from the Crystallography Open Database"}, "ground_state": {"method": "r²SCAN", "program": "our DFT code", "energy_above_hull_meV_per_atom": 0, "magnetic_order": "none"}, "notes_on_the_results": {"notes": ["VASP then ran HSE06 on four of the defect's structures and on the perfect cell, with the atoms held. Those are the states that were stable in r²SCAN or might become so, and the hybrid hasn't tested any other charge. The valence-band top is the perfect cell's highest level, moved by r²SCAN's step from its k-point to the true top, and the gap of 4.6 eV is HSE06's by our DFT code. These values leave out spin–orbit coupling, which narrows the ground state's gap by 0.02 eV.", "As the Fermi level rises through the gap, the defect's charge goes from +1 to −1. (+1/−1) lies 1.59 eV above the valence-band top and 3.01 eV below the conduction-band bottom. It takes more than one electron at once (negative U), and there the charge 0 lies 0.11 eV higher.", "Counting from the valence-band top, the study from r²SCAN's energies, in the same gap, has (+1/0) unsettled at 1.26 eV; (0/−1) at 1.77 eV. That study's energy at a charge of 0 isn't plain r²SCAN's, whose self-interaction tends to spread a carrier. The trapped hole's energy is taken from its orbital, as calculated in the same structure without that carrier.", "At a charge of −1, it has 3 O at 1.96 to 2.01 Å, where Te had 3 O at 1.86 to 1.93 Å. At a charge of +1, it has 5 O at 1.87 to 2.12 Å, where Te had 3 O at 1.86 to 1.93 Å, and lies 0.5 Å off the site.", "With self-interaction taken out, the study in r²SCAN traps a hole 1.77 eV from the valence-band top, at a charge of 0. Methods can differ by half an eV or more on such a carrier, even on one structure.", "HSE06 often makes so wide a gap too narrow, by a few tenths of an eV or, in the widest, by over 2 eV, so levels may lie further from one edge or both than is given, and one just inside the true gap may be missed."]}, "run_times": {"this_property": ["Our DFT code, r²SCAN single point (48 atoms, 18 k-points): 24 s on 4 vCPUs (Intel Xeon).", "Our DFT code, HSE06 single point with band energies (48 atoms, 12 k-points, bands at 1 k-point): 3.4 min on 32 vCPUs (Intel Xeon).", "Our DFT code, r²SCAN single point with band energies (48 atoms, 30 k-points, bands at 4 k-points): 24 s on 16 vCPUs (Intel Xeon).", "Our DFT code, r²SCAN DFPT Γ-point phonons, permittivity and Born charges with their ground state (48 atoms, 18 k-points, further k-points of its own for the field's response): 3.6 min on 16 vCPUs (AMD EPYC).", "pydefect, finite-size charge corrections, 19 runs: 2 to 6 s each on 4 vCPUs, summing to 63 s.", "Its runs, timed or not, include those on the perfect crystal, and the semilocal search for the defect's structures."]}}